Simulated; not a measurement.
{"formula": "TaNb3Mn4", "space_group": "P4/mmm", "property": "optical response and colour of a metal", "method": {"name": "r²SCAN", "program": "dft", "known_error": "In our tests on 21 metals, its reflectance near 633 nm missed the measured one by 4 percentage points in the median, but by 19 to 28 in copper, TiN and AuAl₂, and in an earlier test by 38 in VN."}, "notes": ["The spectrum is that of independent particles, without local fields or spin–orbit coupling. The free electrons' damping isn't calculated, but taken as 0.1 eV. The transitions between bands are smeared by 0.1 eV, and their lifetimes, which would smooth peaks and dips, are left out.", "A reflectance is a flat surface's at normal incidence, and the colour is that of its mirror reflection in daylight. They and ε are means over polarisations. The film is free-standing and has that mean ε, and the sunlight is AM1.5G. The sphere is far smaller than the wavelength, and a value for a range is a mean over photon energy.", "The lowest plasmon is taken as the first energy at which ε₁ rises through zero with an ε₂ under 2, or under 5 if that zero is sharp. The strongest peak of energy loss can lie far higher. Over 8 eV ε₁ often grazes zero, so the plasmon can be many eV wide, and another zero could have counted. Its energy hasn't been tested against measurement."], "values": {"unscreened_plasma_energy_of_free_electrons_eV": 4.87, "least_unscreened_plasma_energy_over_polarisations_eV": 4.56, "polarisation_of_plasmon_and_onset": "none, as they are those of the mean ε", "lowest_plasmon_eV": 10.99, "interband_onset_eV": null, "reflectance_percent": {"450 nm": 62, "550 nm": 63, "633 nm": 62, "650 nm": 61}, "permittivity_at_633_nm": {"ε1": 21, "ε2": 44}, "interband_ε2": {"0.5 eV": 4.4, "0.75 eV": 2.7, "1 eV": 13, "1.25 eV": 24, "1.5 eV": 34, "2 eV": 45, "3 eV": 29, "5 eV": 19}, "colour_CIELAB": {"L*": 83, "a*": -1, "b*": 1, "C*": 1}, "sunlight_absorbed_by_an_opaque_piece_percent": 41, "daylight_through_a_10_nm_film_percent": 9, "width_of_hyperbolic_range_eV": 0.0, "absorption_of_a_small_sphere_in_water_um2_per_um3": {"400 to 700 nm": 6.9, "700 to 1350 nm": 2.1}, "mean_interband_ε2_from_800_to_2500_nm": 15}, "structure": {"cell": {"a": 3.05, "c": 12.197}, "sites": [["Ta", "1a", 0, 0, 0], ["Nb", "1b", 0, 0, 0.5], ["Nb", "2g", 0, 0, 0.2499], ["Mn", "2h", 0.5, 0.5, 0.1246], ["Mn", "2h", 0.5, 0.5, 0.3749]], "relaxed_in": "r²SCAN", "starting_structure": "a calculated one from the Alexandria database"}, "ground_state": {"method": "r²SCAN", "program": "dft", "energy_above_hull_meV_per_atom": 47, "magnetic_order": "none"}, "notes_on_the_results": {"notes": ["The free electrons' plasma energy is 4.87 eV (5.0 across c and 4.6 along c). The mean ε₁ first rises through zero at 0.76 eV, but with an ε₂ of 8.2 that is too damped to count as a plasmon. The lowest zero that is sharp, or has little loss, is the plasmon at 10.99 eV.", "Up to 8 eV, the mean ε₂ of the transitions between bands has a local peak of 46 at 2.1 eV. It is already over 1 at 0.3 eV, the lowest energy that is looked at, so no onset is given. A clear window, in which it stays under 1 just above the plasmon, is looked for only where the plasmon lies under 5 eV.", "Between 0.5 and 5 eV, a small sphere of it in water absorbs with its most prominent peak at 0.74 eV, where its cross-section for each volume is 9.3 μm² per μm³ and ε is −3.0 + 8.4i for the polarisation that absorbs most. By 5 eV that cross-section has risen further, to 27. The sphere's plasmon needs ε₁ near −3.5 and a small ε₂.", "From 2.56 eV to 2.61 eV, ε₁ is negative for one polarisation and positive for another. But to count as hyperbolic it has to be larger in size than ε₂ in both, and no such range is 0.05 eV wide. Within that stretch it comes nearest at 2.59 eV, where ε is 0.44 + 36i across c and −0.43 + 36i along c."]}, "run_times": {"this_property": ["r²SCAN single point with independent-particle optics (8 atoms, 512 k-points, 128-point k-mesh for the optics, 134 bands, k·p interpolation between the k-points): 1.9 min on 4 vCPUs (AMD EPYC)."]}}